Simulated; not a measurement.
{"formula": "CsPbCl3", "space_group": "Pm-3m", "property": "relaxed structure and ground state", "method": {"name": "r²SCAN+D3", "program": "dft", "in_general": "The crystal is relaxed with density functional theory in a plane-wave PAW code, using r²SCAN+D3, with spin. That is r²SCAN, a meta-GGA functional, with the D3(BJ) correction for dispersion forces. DFT starts from a learned potential's guess (PET-MAD or PET-OMat) where that lies near the starting structure, and from the starting structure too where the guess goes far. A few collinear magnetic orders are tried wherever a moment survives, and the relaxation keeps the starting symmetry unless such an order lowers it. All this is at 0 K, for perfectly ordered crystals, without zero-point energy, spin–orbit coupling or a Hubbard U. D3 adds an attraction between pairs of atoms, whose strength goes by their elements and their numbers of neighbours. It is used with Becke–Johnson damping and without its three-body term. D4 has one, but its pair terms differ too, since they depend on charges and have other fitted numbers. In the binding between layers, chains or molecules, that difference outweighed the triples in about half of 38 crystals that we compared. For some elements the pairs' strength can change abruptly with the number of neighbours, which put steps of up to 75 meV per atom in the energies of their measured crystals as we scaled the cells. Such steps turned up with Cr, Mn, Fe, Co, Ni, Ge, Mo, Tc, Ru, Pd, In, Sn, W, Re, Tl and Pb, though seldom with some of them.", "caveats": ["Spin–orbit coupling, which is left out, may narrow this gap. In our tests on 186 insulators with lead, pooled over methods from PBE and r²SCAN to hybrids and G₀W₀, it took 0.3 eV off the gap in the median, and up to 1.4."]}, "notes": ["The dispersion term of r²SCAN+D3 can change abruptly with an atom's number of neighbours. As we scaled measured crystals' cells, this put steps of up to 6 meV per atom in the energies of some with Pb. We didn't check this crystal or its elements' references for such a step. One could make its cell and energy wrong."], "structure": {"cell": {"a": 5.643}, "sites": [["Cs", "1a", 0, 0, 0], ["Pb", "1b", 0.5, 0.5, 0.5], ["Cl", "3c", 0, 0.5, 0.5]], "relaxed_in": "r²SCAN+D3", "starting_structure": "a calculated one from the Materials Project", "before_relaxation": {"space_group": "Pm-3m", "cell": {"a": 5.68}, "sites": [["Cs", "1a", 0, 0, 0], ["Pb", "1b", 0.5, 0.5, 0.5], ["Cl", "3c", 0, 0.5, 0.5]]}}, "values": {"volume_Å3_per_atom": 35.94, "density_g_per_cm3": 4.13, "formation_energy_eV_per_atom": -1.809, "band_gap_eV": 2.38, "least_direct_gap_eV": 2.38, "magnetic_order": "none"}, "notes_on_the_results": {"notes": ["Relaxed CsPbCl₃: space group Pm-3m, 5 atoms in the primitive cell, 35.94 Å³ per atom, 4.13 g/cm³", "Neighbours: Cs has 12 Cl at 3.99 Å [CsCl₁₂ cuboctahedron]. Pb has 6 Cl at 2.82 Å [PbCl₆ octahedron]. Cl has 2 Pb at 2.82 Å (180° apart) and 4 Cs at 3.99 Å.", "Formation energy: −1.809 eV per atom, from bcc Cs (space group Im-3m), fcc Pb (space group Fm-3m) and Cl₂ molecules.", "Magnetism: no moments survive from a start with parallel spins.", "Band gap (r²SCAN+D3): 2.38 eV, direct, at R. Spin–orbit coupling, which is left out, may narrow this gap. In our tests on 186 insulators with lead, pooled over methods from PBE and r²SCAN to hybrids and G₀W₀, it took 0.3 eV off the gap in the median, and up to 1.4."]}, "run_times": {"this_calculation": ["r²SCAN+D3 single point (5 atoms, 54 k-points, spin-polarised): 6 s on 4 vCPUs (AMD EPYC).", "r²SCAN+D3 relaxation, 2 runs (5 atoms): 6 s (54 k-points, 5 steps) and 11 s (256 k-points, 4 steps) on 4 vCPUs (AMD EPYC).", "r²SCAN+D3 single point with band energies, 2 runs (5 atoms, 54 k-points): 3 s (bands at 11 k-points) and 4 s (bands at 36 k-points) on 4 vCPUs (AMD EPYC).", "s-dftd3, D3 dispersion energies at several volumes (5 atoms): 1 s on 4 vCPUs (AMD EPYC).", "Together these used 2.1 vCPU-minutes."]}}